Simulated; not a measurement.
{"formula": "FeCo7", "space_group": "Fmmm", "property": "Bader charges", "method": {"name": "r²SCAN, with Bader's analysis of the density", "program": "our DFT code", "known_error": "In our tests on over 100 crystals, our DFT code's and VASP's mean charges of an element differed by 0.01 e in the median, and by about 0.3 e at most, in perchlorates, where our DFT code's match a calculation with all the electrons."}, "notes": ["A Bader charge is not an oxidation state: in a salt it's usually smaller, and in an alloy it also counts how the atoms share the space.", "Our own script averages the atoms' charges, and gives any maximum of the density on a bond between two like atoms of a non-metal or metalloid to those atoms.", "Electrons between the atoms, as in an electride, count as an atom's unless the density has a maximum there.", "The remaining notes are on the crystal's structure and ground state.", "r²SCAN puts the magnetic metals Cr, Fe and Co too low in energy beside many of their compounds, so one that has been made can seem unstable, most of all where that element is among its competing phases.", "r²SCAN can give a metal moments that are too large, or that the real one lacks, and can choose the wrong order."], "structure": {"cell": {"a": 4.98, "b": 7.047, "c": 9.985}, "sites": [["Fe", "4a", 0, 0, 0], ["Co", "4b", 0, 0, 0.5], ["Co", "8i", 0, 0, 0.2525], ["Co", "16j", 0.25, 0.25, 0.1266]], "relaxed_in": "r²SCAN", "starting_structure": "a calculated one from the Alexandria database"}, "values": {"mean_charges_e": {"Fe": 0.27, "Co": -0.04}, "mean_basin_volumes_Å3": {"Fe": 10.6, "Co": 11.0}}, "ground_state": {"method": "r²SCAN", "program": "our DFT code", "energy_above_hull_meV_per_atom": 48, "magnetic_order": "ferromagnetic"}, "run_times": {"this_property": ["Our DFT code, r²SCAN single point with Bader charges (8 atoms, 1,024 k-points, spin-polarised): 39 s on 16 vCPUs (AMD EPYC)."]}}